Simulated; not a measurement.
{"subject": "Diffusion of B as an interstitial along the coincidence interface of Si-terminated NiSi2(111) with O-terminated α-quartz SiO2(0001)", "series": ["Interstitials diffusing along the coincidence interface of Si-terminated NiSi2(111) with O-terminated α-quartz SiO2(0001), in which the moving element changes", "Diffusion of B as an interstitial along interfaces of NiSi2 (fluorite), in which the liner or cap changes"], "method": "Plane-wave PAW r²SCAN, at a cutoff of 540 eV, with no spin–orbit coupling, zero-point energy, tunnelling or entropy. The periodic cell has 179 sites and one defect, 10.1 Å from its images. Its size is fixed, as are the atoms at its second interface, 16.6 Å away through the NiSi2 and 10.9 Å on the other side. The perfect crystal's cell has 96 sites, and meshes that are about as dense. A learned potential proposed the defect's forms and the hops between them, some of several atoms at once, from 4.5 Å into the NiSi2, where heights are negative, to 1.0 Å beyond the interface. The guest wasn't tried on the sites of the SiO2 or inside that, where it may lie lower. An optimiser of ours then relaxed on r²SCAN's forces the forms that might be lowest, and the forms and saddles of the lowest routes, aiming at 0.03 eV/Å, on 4 k-points and with a Gaussian smearing of 0.25 eV. Those runs had no spin. For some lesser hop it found only a path that stays under the route's top, and no saddle. Hops in which atoms pass from site to site in a ring round the cell, or that take an antisite about half its width from the rest of the defect, were left out. Each relaxed hop was traced from end to end, in steps that move no atom by more than about 1 Å, so a short one may have no points but its ends and its top. No frequencies were calculated. Each energy is a single point on 24 k-points, with a search for lower electronic states, extrapolated from a smearing of 0.15 eV. There the program solves a few k-points and interpolates to the rest, and the search's trials take a coarser mesh. The other methods are such single points on r²SCAN's deciding structures, on 24 k-points, scaled to their own volume of NiSi2: PBEsol (510 eV, lengths × 1.0007) and RPBE (510 eV, lengths × 1.0174). Lengths, charges and moments are r²SCAN's. A route is a chain of hops that carries B on without end, at least partly along the named direction, and its migration barrier is its highest point over that defect's lowest form. Each migration barrier counts from the lowest state in its own cell, so where the interface binds the mover it can have a higher one than the crystal and still carry more.", "known_errors": "In random cases without a gap, a second search, twice as hard and on another potential, changed the easiest direction's value by 0.03 eV on average (2% of the mean value), and by over 0.1 eV in 4 of 32, and the other direction's by 0.02 eV on average (1% of the mean value), and by over 0.1 eV in 3 of 32. In tests, mostly of metals' grain boundaries, a new search in a cell of about twice the area changed the easiest direction's value by 0.15 eV on average (8% of the mean value), and by over 0.1 eV in 7 of 12, and the other direction's by 0.13 eV on average (6% of the mean value), and by over 0.1 eV in 3 of 11. One ordered boundary or interface at 0 K isn't a real one, which is more disordered and has many routes. ", "lab_check": "This sort missed its lab check, of activation energies along wires' interfaces. Differences between liners or caps were off by 0.39 eV, or 128% of their measured size. Real liners and caps are often amorphous, and ours are crystals.", "clean_interface": {"method": "r²SCAN", "surface_cells_of_wire_and_partner": [7, 4], "angle_between_their_shortest_lattice_vectors_deg": 19.1, "wire_strain_percent": 0, "partner_principal_strains_percent": [2.4, 2.4], "wire_thickness_A": 16.6, "partner_thickness_A": 10.9, "wire_atoms_in_a_full_layer": 21, "wire_atoms_added_at_the_interface": 6, "wires_outer_layers": [{"atoms": 27, "spacing_from_the_partners_first_layer_A": 3.17}], "pairs_across_the_interface": {"Ni-O": {"shortest_A": 3.16}, "Ni-Si": {"shortest_A": 3.82}, "Si-O": {"shortest_A": 1.61, "within_2.12_A": {"pairs_per_nm2": 9.1, "mean_A": 1.64}}, "Si-Si": {"shortest_A": 3.04}}, "a_layer_of_the_wire": "It has 3 planes, over which its values are means. The outermost plane is 1.77 Å from the partner's first layer.", "work_of_separation_J_m2": 5.64, "parted_face": "The faces keep the interface's own arrangement or number of atoms, so they aren't both perfect.", "work_of_adhesion_against_a_perfect_face_J_m2": 4.92, "work_of_parting_one_layer_within_the_wire_J_m2": 2.64, "bonds_that_the_partners_bare_face_formed_A": {"O-O": [1.61, 1.61, 1.61, 1.62]}, "partner": "Every layer of it has distorted, by 0.22 to 0.83 Å.", "found_by": "learned potentials' searches over translations and the number of the wire's formula units, with the lowest forms relaxed in r²SCAN. The orientation and termination were chosen, and the interface was kept sharp.", "antisites": "The clean interface already has Ni on a site of the crystal's Si (4.9 Å from the plane). Sites here are named by their atoms in the clean cell. So a guest or vacancy in such an atom's place is really on the other sublattice, and its binding includes that antisite's removal, while the other element in its place restores the crystal's order."}, "doubts": ["Some of these results are doubtful; see the notes after them."], "in_the_perfect_crystal": [{"defect": "B as an interstitial", "searched": {"PET-MAD": {"starts": 31, "forms": 5, "paths": 154}, "r²SCAN": {"forms": 5, "paths": 7, "further_tops_looked_at": 20}}, "forms": [{"form": "A", "B": {"neighbours_A": {"Ni": [1.9], "Si": [2.05, 2.05, 2.05, 2.06]}, "next_atom_beyond_those_A": 3.1, "Voronoi_volume_A3": 10.6, "Bader_charge_e": -1.67}, "atoms_between_sites": ["B", "Ni"], "host_atoms_well_off_their_sites": 1, "over_the_lowest_form_eV": {"r²SCAN": 0.0}}, {"form": "B", "B": {"neighbours_A": {"Ni": [1.89], "Si": [1.92, 1.92, 2.09, 2.09]}, "next_atom_beyond_those_A": 2.98, "Voronoi_volume_A3": 10.3, "Bader_charge_e": -1.97}, "over_the_lowest_form_eV": {"r²SCAN": 0.1}}, {"form": "C", "B": {"neighbours_A": {"Si": [1.93, 1.93, 2.42, 2.43, 2.46, 2.46], "Ni": [2.17, 2.18]}, "next_atom_beyond_those_A": 2.98, "Voronoi_volume_A3": 9.7, "Bader_charge_e": -1.61}, "over_the_lowest_form_eV": {"r²SCAN": 0.16}}], "main_hops": [{"hop": 1, "between_forms": ["B", "B"], "atoms_that_move_A": [["B", 0.53]], "B_at_the_top": {"neighbours_A": {"Ni": [1.89], "Si": [1.92, 1.98, 1.99, 2.13]}, "next_atom_beyond_those_A": 3.05, "Voronoi_volume_A3": 10.2, "Bader_charge_e": -2.03}, "top_over_its_two_ends_eV": {"r²SCAN": [0.02, 0.02]}, "top_over_the_lowest_form_eV": {"r²SCAN": 0.12}}, {"hop": 2, "between_forms": ["B", "B"], "atoms_that_move_A": [["B", 1.56]], "B_at_the_top": {"neighbours_A": {"Ni": [1.85], "Si": [1.89, 1.94, 2.15, 2.4]}, "next_atom_beyond_those_A": 2.83, "Voronoi_volume_A3": 11.0, "Bader_charge_e": -1.52}, "top_over_its_two_ends_eV": {"r²SCAN": [0.02, 0.02]}, "top_over_the_lowest_form_eV": {"r²SCAN": 0.12}}], "lowest_route_in_any_direction": {"hops_in_a_repeat": 4, "repeat_A": 3.8, "highest_hop": 3, "migration_barrier_eV": {"r²SCAN": 0.16, "PBEsol": 0.17, "RPBE": 0.18}}}], "at_the_interface": [{"defect": "B as an interstitial", "searched": {"PET-MAD": {"starts": 195, "forms": 120, "paths": 388}, "r²SCAN": {"forms": 23, "paths": 16, "further_tops_looked_at": 28}}, "forms": [{"form": "A", "B": {"height_A": -0.78, "neighbours_A": {"O": [1.4]}, "next_atom_beyond_those_A": 2.13, "Voronoi_volume_A3": 11.5, "Bader_charge_e": 0.19}, "atoms_between_sites": ["B", "O", "Si"], "host_atoms_well_off_their_sites": 2, "over_the_lowest_form_eV": {"r²SCAN": 0.0}}, {"form": "B", "B": {"height_A": -1.21, "neighbours_A": {"Si": [1.99, 2.07, 2.12], "Ni": [2.02]}, "next_atom_beyond_those_A": 2.68, "Voronoi_volume_A3": 15.7, "Bader_charge_e": -1.43}, "over_the_lowest_form_eV": {"r²SCAN": 0.43}}, {"form": "C", "B": {"height_A": -2.21, "neighbours_A": {"Si": [1.96, 2.3, 2.33], "Ni": [1.98, 2.29, 2.37]}, "next_atom_beyond_those_A": 2.96, "Voronoi_volume_A3": 14.2, "Bader_charge_e": -0.76}, "antisites": ["B on Si"], "atoms_between_sites": ["Si"], "host_atoms_well_off_their_sites": 1, "over_the_lowest_form_eV": {"r²SCAN": 0.86}}, {"form": "D", "B": {"height_A": -0.49, "neighbours_A": {"Si": [1.87, 1.9], "Ni": [1.94]}, "next_atom_beyond_those_A": 2.38, "Voronoi_volume_A3": 13.6, "Bader_charge_e": -1.43}, "atoms_between_sites": ["B", "O"], "host_atoms_well_off_their_sites": 1, "over_the_lowest_form_eV": {"r²SCAN": 0.9}}, {"form": "E", "B": {"height_A": -1.28, "neighbours_A": {"Si": [1.9, 2.05, 2.07], "Ni": [1.97, 2.12]}, "next_atom_beyond_those_A": 2.86, "Voronoi_volume_A3": 12.8, "Bader_charge_e": -1.55}, "atoms_between_sites": ["B", "O"], "host_atoms_well_off_their_sites": 1, "over_the_lowest_form_eV": {"r²SCAN": 0.93}}, {"form": "F", "B": {"height_A": -1.21, "neighbours_A": {"Si": [1.91, 1.95], "Ni": [2.11]}, "next_atom_beyond_those_A": 2.38, "Voronoi_volume_A3": 14.7, "Bader_charge_e": -1.42}, "atoms_between_sites": ["B", "Si"], "host_atoms_well_off_their_sites": 1, "over_the_lowest_form_eV": {"r²SCAN": 1.11}}, {"form": "G", "B": {"height_A": -0.95, "neighbours_A": {"O": [1.53]}, "next_atom_beyond_those_A": 2.02, "Voronoi_volume_A3": 10.7, "Bader_charge_e": -0.45}, "over_the_lowest_form_eV": {"r²SCAN": 1.43}}], "main_hops": [{"hop": 1, "between_forms": ["B", "E"], "atoms_that_move_A": [["B", 2.13]], "B_at_the_top": {"height_A": -1.53, "neighbours_A": {"Si": [1.98, 2.03, 2.15, 2.32], "Ni": [2.14]}, "next_atom_beyond_those_A": 2.85, "Voronoi_volume_A3": 13.8, "Bader_charge_e": -1.38}, "top_over_its_two_ends_eV": {"r²SCAN": [1.01, 0.51]}, "top_over_the_lowest_form_eV": {"r²SCAN": 1.44}}, {"hop": 2, "between_forms": ["G", "D"], "atoms_that_move_A": [["B", 2.37], ["O", 0.85]], "B_at_the_top": {"height_A": -0.93, "neighbours_A": {"O": [1.52]}, "next_atom_beyond_those_A": 1.98, "Voronoi_volume_A3": 10.6, "Bader_charge_e": -0.09}, "top_over_its_two_ends_eV": {"r²SCAN": [0.06, 0.59]}, "top_over_the_lowest_form_eV": {"r²SCAN": 1.49}}, {"hop": 3, "between_forms": ["F", "C"], "atoms_that_move_A": [["B", 1.55], ["Si", 1.5], ["Si", 1.04]], "B_at_the_top": {"height_A": -1.45, "neighbours_A": {"Si": [1.93, 1.95, 2.33], "Ni": [2.14, 2.17]}, "next_atom_beyond_those_A": 2.93, "Voronoi_volume_A3": 13.5, "Bader_charge_e": -1.45}, "top_over_its_two_ends_eV": {"r²SCAN": [0.38, 0.64]}, "top_over_the_lowest_form_eV": {"r²SCAN": 1.5}}, {"hop": 4, "between_forms": ["G", "E"], "atoms_that_move_A": [["B", 1.38], ["O", 1.32]], "B_at_the_top": {"height_A": -1.19, "neighbours_A": {"Si": [1.98, 2.04, 2.57], "Ni": [2.0, 2.3], "O": [2.1]}, "next_atom_beyond_those_A": 2.9, "Voronoi_volume_A3": 11.4, "Bader_charge_e": -0.97}, "top_over_its_two_ends_eV": {"r²SCAN": [0.35, 0.85]}, "top_over_the_lowest_form_eV": {"r²SCAN": 1.78}}], "lowest_route_along_[-101]": {"highest_hop": 4, "migration_barrier_eV": {"r²SCAN": 1.78, "PBEsol": 1.69, "RPBE": 1.75}}, "lowest_route_along_[1-21]": {"highest_hop": 4, "migration_barrier_eV": {"r²SCAN": 1.78, "PBEsol": 1.69, "RPBE": 1.75}}}], "result": {"in the perfect crystal": {"migration_barrier_eV": {"r²SCAN": 0.16, "PBEsol": 0.17, "RPBE": 0.18}}, "along [-101]": {"migration_barrier_eV": {"r²SCAN": 1.78, "PBEsol": 1.69, "RPBE": 1.75}}, "along [1-21]": {"migration_barrier_eV": {"r²SCAN": 1.78, "PBEsol": 1.69, "RPBE": 1.75}}, "segregation_energy_eV_negative_if_bound": {"r²SCAN": -3.02, "PBEsol": -2.9, "RPBE": -2.56}, "easiest_top_over_the_lowest_state_in_the_perfect_crystal_eV": {"r²SCAN": -1.24, "PBEsol": -1.22, "RPBE": -0.81}, "easiest_direction_less_the_perfect_crystal_eV": {"r²SCAN": 1.62, "PBEsol": 1.52, "RPBE": 1.57}, "agreement": "The methods agree on the sign. In r²SCAN, PBEsol and RPBE the migration barrier is higher along the interface. They span 0.10 eV, or 6% of the largest.", "with_the_segregation_energy_counted": {"about": "That difference plus the segregation energy is the change in the activation energy of the flux that this defect carries, while it's dilute and in equilibrium with the perfect crystal. A strongly bound one soon fills its sites, and then gains less. Another defect may carry more.", "easiest_direction_less_the_perfect_crystal_eV": {"r²SCAN": -1.4, "PBEsol": -1.39, "RPBE": -0.99}, "agreement": "The methods agree on the sign. In r²SCAN, PBEsol and RPBE that flux has a lower activation energy along the interface. They span 0.41 eV, or 29% of the largest."}, "log10_rates": {"about": "The common logarithm of (kT/h) exp(−E/kT), per second, with that migration barrier as E. The prefactor is assumed, and entropies and correlation are left out, so it may be off by a few powers of ten. It's for a defect that is already there.", "at_100_C": {"easiest direction": {"r²SCAN": -11.2, "PBEsol": -9.9, "RPBE": -10.7, "spread": 1.3}, "perfect crystal": {"r²SCAN": 10.7, "PBEsol": 10.6, "RPBE": 10.5, "spread": 0.2}}, "at_400_C": {"easiest direction": {"r²SCAN": -0.2, "PBEsol": 0.5, "RPBE": 0.0, "spread": 0.7}, "perfect crystal": {"r²SCAN": 11.9, "PBEsol": 11.9, "RPBE": 11.8, "spread": 0.1}}}}, "structures": {"of": "B as an interstitial, at the interface, relaxed in r²SCAN", "cell_A": [[9.52, 3.2978, 0.0], [-7.616, 6.5957, 0.0], [-0.1953, -0.3357, 27.5296]], "interface_at_z_A": 13.76, "symbols": "Si Si Si Si Si Si Si Ni Ni Ni Ni Ni Ni Ni Si Si Si Si Si Si Si Si Si Si Si O O O O O O O O Si Si Si Si Si Si Si Ni Ni Ni Ni Ni Ni Ni Si Si Si Si Si Si Si Si Si Si Si Si Si Si Ni Ni Ni Ni Ni Ni Ni Si Si Si Si Si Si Si Si Si Si Si Si Si Si Ni Ni Ni Ni Ni Ni Ni Si Si Si Si Si Si Si Si Si Si Si Si Si Si Ni Ni Ni Ni Ni Ni Ni Si Si Si Si Si Si Si O O O O O O O O Si Si Si Si O O O O O O O O Si Si Si Si O O O O O O O O Si Si Si Si O O O O O O O O Si Si Si Si O O O O O O O O Ni Si Si Si Si Ni B", "lowest_form_A": [[0.15, 2.38, 25.32], [-0.93, 5.78, 24.53], [3.78, 1.88, 24.68], [2.15, 5.79, 25.29], [0.15, 8.96, 25.32], [5.96, 5.67, 25.54], [-5.51, 5.62, 25.4], [-1.74, 1.22, 26.25], [-3.65, 4.5, 26.31], [2.08, 1.29, 26.14], [0.28, 4.61, 26.12], [-1.82, 7.69, 25.91], [4.02, 4.52, 26.15], [2.06, 7.89, 26.2], [-1.65, 3.48, 26.82], [-3.66, 6.7, 26.82], [2.12, 3.44, 26.84], [0.16, 6.78, 26.8], [5.87, 3.31, 26.74], [3.95, 6.72, 26.77], [0.19, 0.18, 26.76], [-4.75, 6.44, 22.61], [-1.24, 3.28, 22.79], [-0.02, 7.9, 22.6], [3.39, 4.51, 22.95], [3.27, 1.29, 23.21], [-1.68, 4.64, 23.58], [7.64, 2.52, 23.68], [2.84, 5.8, 23.77], [3.87, 3.5, 24.17], [0.03, 6.48, 23.38], [-0.31, 2.35, 23.74], [-5.04, 5.41, 23.82], [2.33, 1.61, 0.86], [0.45, 4.9, 0.85], [-1.52, 8.15, 0.73], [4.22, 4.84, 0.84], [2.32, 8.2, 0.9], [-1.47, 1.6, 0.93], [-3.34, 4.92, 0.96], [0.44, 0.51, 1.7], [-1.43, 3.8, 1.72], [-3.38, 7.11, 1.72], [2.34, 3.79, 1.72], [0.4, 7.11, 1.68], [6.14, 3.76, 1.64], [4.25, 7.06, 1.63], [0.45, 2.7, 2.45], [-1.47, 6.01, 2.44], [4.24, 2.7, 2.43], [2.32, 6.0, 2.4], [0.43, 9.29, 2.41], [6.16, 5.98, 2.4], [-5.28, 5.98, 2.41], [-3.35, 7.1, 4.01], [2.37, 3.8, 4.01], [0.45, 7.12, 3.98], [6.16, 3.81, 3.96], [4.26, 7.1, 3.96], [0.46, 0.51, 4.01], [-1.43, 3.82, 4.02], [-5.25, 5.98, 4.76], [0.47, 2.71, 4.8], [-1.44, 6.02, 4.78], [4.28, 2.71, 4.77], [2.36, 6.02, 4.74], [0.44, 9.32, 4.74], [6.16, 6.02, 4.74], [2.38, 1.57, 5.53], [0.49, 4.93, 5.54], [-1.43, 8.21, 5.54], [4.26, 4.92, 5.5], [2.36, 8.21, 5.51], [-1.47, 1.63, 5.53], [-3.34, 4.91, 5.56], [-1.37, 6.05, 7.11], [4.3, 2.68, 7.09], [2.46, 6.09, 7.15], [0.46, 9.36, 7.07], [6.1, 6.1, 7.16], [-5.22, 5.89, 7.19], [0.49, 2.72, 7.11], [-3.21, 4.99, 7.85], [2.4, 1.57, 7.81], [0.53, 4.94, 7.84], [-1.4, 8.24, 7.86], [4.28, 4.85, 7.75], [2.29, 8.27, 7.77], [-1.46, 1.66, 7.81], [-3.28, 7.13, 8.66], [2.41, 3.79, 8.56], [0.51, 7.14, 8.65], [6.18, 3.85, 8.6], [4.39, 2.72, 11.61], [0.47, 0.52, 8.57], [-1.39, 3.84, 8.6], [0.49, 4.97, 10.19], [-1.33, 8.3, 10.23], [4.3, 5.21, 10.02], [2.59, 8.21, 10.17], [-1.38, 1.58, 10.14], [-3.39, 4.89, 10.25], [2.47, 1.61, 10.12], [-1.34, 3.79, 10.84], [-3.2, 7.15, 10.95], [2.39, 3.86, 10.81], [0.56, 7.21, 10.92], [6.15, 3.94, 10.85], [4.38, 7.31, 11.5], [0.58, 0.53, 10.82], [-1.3, 6.03, 11.72], [2.58, 3.01, 13.09], [2.33, 6.1, 11.64], [8.13, 2.85, 11.71], [6.29, 6.06, 11.74], [4.01, 6.79, 13.67], [0.59, 2.65, 11.67], [4.44, 1.1, 14.13], [0.54, 5.16, 14.62], [-0.17, 0.18, 14.65], [5.18, 6.46, 14.76], [2.2, 3.14, 14.67], [-1.96, 5.61, 15.11], [6.74, 4.15, 14.77], [2.88, 7.63, 14.5], [1.27, 4.09, 15.6], [-2.79, 6.94, 15.5], [5.98, 5.33, 15.62], [2.08, 8.69, 15.44], [-4.13, 6.47, 16.22], [0.21, 3.15, 16.37], [0.66, 8.1, 15.9], [4.92, 4.57, 16.57], [2.26, 4.87, 16.61], [-1.88, 7.86, 16.48], [-2.43, 2.89, 16.42], [-6.58, 5.75, 16.76], [-5.12, 6.03, 17.4], [-1.11, 3.04, 17.32], [-0.4, 8.02, 17.12], [3.59, 4.53, 17.48], [2.4, 0.62, 18.48], [-1.15, 4.38, 18.21], [7.24, 2.73, 18.08], [3.73, 5.63, 18.64], [3.45, 3.04, 18.08], [0.04, 6.72, 17.98], [-1.08, 1.76, 18.3], [-4.59, 4.66, 18.09], [2.93, 1.97, 19.18], [-0.47, 5.6, 19.01], [7.84, 3.82, 19.13], [4.34, 6.99, 19.25], [4.18, 1.62, 20.14], [0.82, 5.11, 19.87], [-0.41, -0.06, 19.92], [-4.01, 3.29, 20.28], [1.67, 2.6, 19.96], [-1.64, 6.23, 19.89], [6.67, 4.25, 20.18], [3.16, 7.79, 19.99], [1.09, 3.82, 20.85], [-2.5, 7.14, 20.9], [5.95, 5.32, 21.18], [2.36, 8.87, 20.86], [-3.47, 6.09, 21.69], [-0.38, 3.52, 21.44], [1.3, 8.0, 21.71], [4.64, 4.74, 21.94], [2.14, 4.04, 22.05], [-1.43, 7.97, 21.8], [-2.57, 2.5, 22.34], [-6.11, 6.46, 21.72], [4.06, 4.89, 12.31], [-0.96, 5.12, 13.94], [8.07, 4.02, 13.8], [-5.16, 6.29, 11.99], [-1.29, 2.99, 13.1], [4.3, 7.18, 8.86], [-3.97, 7.75, 12.98]], "top_of_the_easiest_route_A": [[0.15, 2.38, 25.32], [-0.93, 5.78, 24.53], [3.78, 1.88, 24.68], [2.15, 5.79, 25.29], [0.15, 8.96, 25.32], [5.96, 5.67, 25.54], [-5.51, 5.62, 25.4], [-1.74, 1.22, 26.25], [-3.65, 4.5, 26.31], [2.08, 1.29, 26.14], [0.28, 4.61, 26.12], [-1.82, 7.69, 25.91], [4.02, 4.52, 26.15], [2.06, 7.89, 26.2], [-1.65, 3.48, 26.82], [-3.66, 6.7, 26.82], [2.12, 3.44, 26.84], [0.16, 6.78, 26.8], [5.87, 3.31, 26.74], [3.95, 6.72, 26.77], [0.19, 0.18, 26.76], [-4.75, 6.44, 22.61], [-1.24, 3.28, 22.79], [-0.02, 7.9, 22.6], [3.39, 4.51, 22.95], [3.27, 1.29, 23.21], [-1.68, 4.64, 23.58], [7.64, 2.52, 23.68], [2.84, 5.8, 23.77], [3.87, 3.5, 24.17], [0.03, 6.48, 23.38], [-0.31, 2.35, 23.74], [-5.04, 5.41, 23.82], [2.3, 1.6, 0.86], [0.42, 4.9, 0.84], [-1.55, 8.14, 0.72], [4.2, 4.83, 0.84], [2.29, 8.2, 0.89], [-1.51, 1.6, 0.92], [-3.37, 4.92, 0.96], [0.4, 0.51, 1.7], [-1.46, 3.79, 1.71], [-3.42, 7.11, 1.71], [2.3, 3.79, 1.72], [0.37, 7.1, 1.67], [6.11, 3.74, 1.63], [4.21, 7.05, 1.63], [0.41, 2.69, 2.45], [-1.5, 6.0, 2.43], [4.2, 2.69, 2.43], [2.28, 6.0, 2.4], [0.39, 9.29, 2.41], [6.13, 5.97, 2.39], [-5.32, 5.97, 2.4], [-3.41, 7.1, 4.0], [2.31, 3.8, 4.01], [0.39, 7.11, 3.98], [6.1, 3.8, 3.95], [4.21, 7.08, 3.96], [0.39, 0.5, 4.0], [-1.49, 3.81, 4.01], [-5.32, 5.97, 4.73], [0.4, 2.7, 4.79], [-1.5, 6.01, 4.77], [4.21, 2.7, 4.76], [2.3, 6.02, 4.74], [0.38, 9.31, 4.74], [6.12, 6.0, 4.72], [2.31, 1.56, 5.51], [0.42, 4.92, 5.53], [-1.5, 8.2, 5.54], [4.2, 4.91, 5.47], [2.3, 8.21, 5.52], [-1.53, 1.62, 5.53], [-3.41, 4.89, 5.53], [-1.46, 6.03, 7.1], [4.21, 2.67, 7.08], [2.4, 6.09, 7.15], [0.36, 9.33, 7.08], [6.04, 6.06, 7.13], [-5.3, 5.88, 7.16], [0.4, 2.7, 7.1], [-3.31, 4.95, 7.81], [2.31, 1.54, 7.79], [0.45, 4.93, 7.82], [-1.5, 8.21, 7.86], [4.22, 4.84, 7.71], [2.22, 8.28, 7.78], [-1.54, 1.63, 7.83], [-3.4, 7.09, 8.62], [2.34, 3.78, 8.49], [0.42, 7.14, 8.61], [6.08, 3.82, 8.6], [4.16, 2.54, 11.64], [0.38, 0.52, 8.61], [-1.48, 3.82, 8.57], [0.41, 4.95, 10.14], [-1.52, 8.22, 10.26], [4.18, 5.13, 10.03], [2.43, 8.2, 10.16], [-1.55, 1.54, 10.16], [-3.55, 4.73, 10.2], [2.36, 1.58, 10.12], [-1.45, 3.75, 10.82], [-3.39, 6.96, 10.88], [2.39, 3.81, 10.71], [0.44, 7.22, 10.87], [5.97, 3.86, 10.85], [4.14, 7.08, 11.48], [0.46, 0.57, 10.88], [-1.38, 5.99, 11.64], [3.7, 3.08, 13.88], [2.0, 5.97, 11.91], [7.98, 2.85, 11.71], [6.15, 5.98, 11.75], [4.03, 6.69, 13.71], [0.48, 2.75, 11.74], [4.44, 2.12, 14.94], [0.29, 5.15, 14.89], [-0.17, 0.13, 14.58], [5.25, 6.55, 14.8], [2.11, 3.21, 14.43], [-2.01, 6.3, 14.69], [6.81, 4.22, 14.85], [2.87, 7.55, 14.5], [1.25, 4.04, 15.58], [-2.72, 7.35, 15.68], [6.06, 5.43, 15.67], [2.12, 8.68, 15.41], [-4.0, 6.57, 16.24], [0.33, 2.97, 16.4], [0.73, 8.09, 15.99], [5.0, 4.68, 16.63], [2.33, 4.78, 16.52], [-1.73, 7.78, 16.88], [-2.33, 3.0, 16.45], [-6.47, 5.81, 16.66], [-5.05, 6.1, 17.36], [-1.0, 3.16, 17.34], [-0.21, 8.14, 17.3], [3.63, 4.58, 17.48], [2.41, 0.69, 18.43], [-0.88, 4.64, 17.96], [7.42, 2.98, 18.03], [3.65, 5.74, 18.58], [3.53, 3.11, 18.12], [0.3, 7.0, 18.33], [-1.07, 2.06, 18.51], [-4.55, 4.73, 18.08], [2.98, 2.0, 19.17], [-0.33, 5.7, 19.05], [7.88, 4.01, 19.19], [4.3, 7.08, 19.22], [4.23, 1.58, 20.1], [0.88, 5.09, 19.94], [-0.41, 0.1, 20.01], [-4.08, 3.34, 20.28], [1.72, 2.6, 19.98], [-1.62, 6.14, 19.91], [6.63, 4.32, 20.18], [3.13, 7.91, 19.91], [1.11, 3.79, 20.88], [-2.47, 7.09, 20.89], [5.91, 5.38, 21.18], [2.34, 8.93, 20.86], [-3.47, 6.08, 21.68], [-0.37, 3.48, 21.44], [1.29, 8.02, 21.69], [4.62, 4.76, 21.93], [2.13, 3.99, 22.1], [-1.42, 7.95, 21.78], [-2.6, 2.54, 22.34], [-6.12, 6.47, 21.74], [3.94, 4.77, 12.46], [-1.02, 5.28, 13.9], [8.07, 4.07, 13.78], [-5.32, 6.03, 11.69], [-1.49, 3.09, 13.11], [4.18, 7.14, 8.87], [1.74, 4.13, 12.58]]}, "notes_on_the_results": {"doubts": ["For B as an interstitial, at the interface: its route along [-101] passes a form with an atom on another element's site, and such routes weren't sought systematically.", "For B as an interstitial, at the interface: its route along [1-21] passes a form with an atom on another element's site, and such routes weren't sought systematically.", "For B as an interstitial, at the interface: its lowest form also has O and Si of the clean cell over 0.7 Å from any site, as when the guest pushes an atom aside or takes its place, or the other material flexes. The relaxed hops of its routes don't pass that form, so its barriers assume equilibrium between the forms, and leaving it may take more.", "For B as an interstitial, in the perfect crystal: its lowest form also has Ni of the clean cell over 0.7 Å from any site, as when the guest pushes an atom aside or takes its place. Its routes don't pass that form, so its barriers assume equilibrium between the forms, and leaving it may take more."]}, "run_times": ["search for forms and paths on the learned potential PET-MAD (180 atoms): 14,723 s on 16 vCPUs (AMD EPYC).", "r²SCAN relaxations of forms, paths and saddles in the DFT code, 16 runs (180 atoms): 22 to 354 s each on one H100.", "force constants on the learned potential PET-MAD, from which DFT's optimiser starts, 10 runs (180 atoms): 92 to 508 s each on 8 vCPUs (AMD EPYC, Intel Xeon).", "search for forms and paths on the learned potential PET-MAD, 25 runs (97 to 180 atoms): 3 to 3,486 s each on 8 vCPUs (AMD EPYC, Intel Xeon).", "r²SCAN single point, with a search for lower electronic states, in the DFT code, 11 runs (180 atoms): 44 to 50 s each on one H100.", "PBEsol stresses of the perfect crystal, for its lattice, in the DFT code (3 atoms): 6 s on 16 vCPUs (AMD EPYC).", "PBEsol single point, with a search for lower electronic states, in the DFT code, 2 runs (180 atoms): 24 to 30 s each on one H100.", "RPBE stresses of the perfect crystal, for its lattice, in the DFT code (3 atoms): 6 s on 16 vCPUs (AMD EPYC).", "RPBE single point, with a search for lower electronic states, in the DFT code, 2 runs (180 atoms): 25 s each on one H100.", "r²SCAN single point, with a search for lower electronic states, in the DFT code (179 atoms): 611 s on 16 vCPUs (AMD EPYC).", "PBEsol single point, with a search for lower electronic states, in the DFT code (179 atoms): 1,448 s on 16 vCPUs (Intel Xeon).", "RPBE single point, with a search for lower electronic states, in the DFT code (179 atoms): 402 s on 16 vCPUs (Intel Xeon).", "r²SCAN relaxations of forms, paths and saddles in the DFT code, 18 runs (97 atoms): 64 to 4,316 s each on 8 vCPUs (AMD EPYC 9755, Intel Xeon).", "r²SCAN single point, with a search for lower electronic states, in the DFT code, 8 runs (96 to 97 atoms): 502 to 842 s each on 8 vCPUs (AMD EPYC, AMD EPYC 9755).", "PBEsol single point, with a search for lower electronic states, in the DFT code, 7 runs (96 to 97 atoms): 292 to 499 s each on 8 vCPUs (AMD EPYC, AMD EPYC 9755).", "RPBE single point, with a search for lower electronic states, in the DFT code, 7 runs (96 to 97 atoms): 354 to 492 s each on 8 vCPUs (AMD EPYC, AMD EPYC 9755)."]}